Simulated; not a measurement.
{"formula": "Zr3Fe", "space_group": "C2/m", "property": "electron–phonon coupling and superconductivity", "method": {"name": "An attempt at harmonic phonons and their coupling to the electrons by linear response in r²SCAN, without spin–orbit coupling, and then at the isotropic Eliashberg equations, with an assumed μ* of 0.13, the conventional value (arXiv:cond-mat/9604124), which we take at the phonons' root mean square energy", "program": "dft", "known_error": "In our tests on 39 superconductors it gave 0.3 to 5.5 times the measured transition temperature, and typically 1.3 times, on 20 its λ was typically 1.5 times the value inferred from experiment, and a few metals that hardly superconduct, or don't, got transitions of up to 12 K."}, "notes": ["The remaining notes are on the crystal's structure and ground state.", "r²SCAN puts the magnetic metals Cr, Fe and Co too low in energy beside many of their compounds, so one that has been made can seem unstable, most of all where that element is among its competing phases.", "r²SCAN can give a metal moments that are too large, or that the real one lacks, and can choose the wrong order."], "caution": "Some of these results are doubtful; see the notes after them.", "values": {"electron_phonon_coupling_lambda": null, "superconducting_temperature_K": null}, "structure": {"cell": {"a": 11.049, "b": 3.307, "c": 8.852, "beta": 91.86}, "sites": [["Zr", "4i", 0.0717, 0, 0.2599], ["Zr", "4i", 0.3594, 0, 0.4363], ["Zr", "4i", 0.3662, 0, 0.0535], ["Fe", "4i", 0.2381, 0, 0.7634]], "relaxed_in": "r²SCAN", "starting_structure": "a measured one from the Crystallography Open Database"}, "ground_state": {"method": "r²SCAN", "program": "dft", "energy_above_hull_meV_per_atom": 77, "magnetic_order": "antiferromagnetic"}, "notes_on_the_results": {"notes": ["No value is given. The ground state has moments, which a run in PBEsol didn't keep, and this calculation is of the crystal without them.", "The run's numbers follow all the same. They may be far off.", "The DFT code relaxed the crystal again in r²SCAN, where its volume is 1.3% smaller, its cell's proportions change by 4%, its atoms move by up to 0.13 Å and its space group becomes Cmcm. Linear response gave its harmonic phonons and their coupling to the electrons, on a mesh that stands for a supercell 13 Å wide. The electrons' smearing of 0.4 eV, with which the phonons were calculated, can hide a weak charge-density wave. For the sums over the Fermi surface, the phonons and their coupling were interpolated onto a much denser mesh.", "Coupling: λ = 1.11, with 0.98 states per eV per atom at r²SCAN's Fermi level. The phonons that couple have a logarithmic mean of 9.6 meV and a root mean square of 13.8 meV, so λ⟨ω²⟩ = 211 meV². That product goes inversely as the mass of the atoms that move, so it weighs light atoms most, and compares the strength of scattering only between crystals of like masses. The highest phonon is 28.0 meV.", "Phonons under 11.3 meV give half of λ. By wavevector, the 38% of the zone that couples most strongly gives half. The three lowest of the 24 branches give 44%. By the atoms that move, Zr gives 0.84 and Fe gives 0.26.", "Transition: the isotropic Eliashberg equations give 8.0 K with an assumed repulsion of μ* = 0.13 at the phonons' root mean square energy, 9.7 K with 0.10 and 6.5 K with 0.16. McMillan's formula gives 7.8 K, and Allen and Dynes's 8.4 K.", "The anisotropic equations, which let the gap vary over the Fermi surface as it can in a clean crystal, and follow the density of states away from the Fermi level, give 8.4 K. At a quarter of that temperature, the middle 90% of the states at the Fermi level have gaps of 0.97 to 1.68 meV, a spread of 51% of their mean.", "The coupling makes the electrons 1 + λ = 2.11 times as heavy, and with that their heat capacity over the temperature is γ = 19.44 mJ/(mol K²) per formula unit. The bands alone give a plasma energy of E = 3.3 eV and a Fermi speed of v = 0.30 × 10⁶ m/s, in the mean over directions. Without defects, the London penetration depth is then ħc√(1 + λ)/E = 86 nm. Mitrović's fit gives a superconducting gap of Δ = 1.37 meV for the isotropic transition, and so a coherence length of ħv/(πΔ(1 + λ)) = 21.4 nm.", "With an eighth of the points on the mesh for the Fermi surface, λ comes out 9% higher, and the transition 0.2 K higher. That is usually mostly the coarser mesh's own error, and no error bar. The full mesh's density of states is within 3% of the converged one. There were 2 runs, in which the phonons' mesh, the k-points and the Fermi surface's mesh stood for supercells of the following widths. The run at 13, 40 and 80 Å gave this result. At 17, 34 and 103 Å, some phonons came out imaginary between the calculated wavevectors. No larger mesh was tried, by our limits on a calculation's memory and time. Since another run had very soft or imaginary phonons, the crystal may be nearly unstable, and the result is rougher than usual. At q = (0, 0, 0.5) and q = (0, 1, 0.5) in the reciprocal axes of the cell that it relaxes to, in another space group, where a distortion would double the primitive cell, the phonons are merely interpolated, so an instability there could be missed. Plainly interpolated, some phonons would be imaginary, and only their correction on a finer mesh of k-points makes them real, so λ is rougher than usual.", "The remaining notes are on the crystal's structure and ground state.", "The crystal's relaxation began in space group Cmcm with 8 atoms in the primitive cell, and didn't keep that symmetry.", "Against the structure on which the magnetic orders were first compared, the lowest one's relaxation strains the crystal by up to 1.6% and shifts atoms by up to 0.12 Å."]}, "run_times": {"this_property": ["r²SCAN single point (8 atoms, 81 k-points): 7 s on 4 vCPUs (AMD EPYC).", "r²SCAN relaxation, 2 runs (8 atoms): 14 s (600 k-points, 4 steps) and 15 s (288 k-points, 7 steps) on 16 vCPUs (AMD EPYC).", "r²SCAN DFPT electron–phonon coupling with its ground state, Boltzmann resistivity and Eliashberg equations (8 atoms, 324 k-points, 12-point q-mesh, 2,592-point fine k- and q-mesh): 41 min on 60 vCPUs (Intel Xeon).", "r²SCAN DFPT electron–phonon coupling with its ground state, Boltzmann resistivity and Eliashberg equations, completed despite an imaginary phonon (8 atoms, 192 k-points, 24-point q-mesh, 5,184-point fine k- and q-mesh): 25 min on 60 vCPUs (Intel Xeon).", "Together these used 66 vCPU-hours."]}}